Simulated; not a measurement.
{"step": "NH3* → NH2* + H*", "face": "Ti₅Si₃(0001)", "about": "Part of a network of reactions for the thermal atomic layer deposition of Ti5Si3 on itself. The slab was cut from the crystal at rev-vdW-DF2's lattice (a = 7.444, c = 5.105 Å), and is 7.7 Å thick, with its lowest 53% of atoms held and Si and Ti outermost. In rev-vdW-DF2 it had the lowest surface energy of 13 endings of 3 low-index faces that aren't polar, each in its smallest cell, at chemical potentials midway between those of the film's equilibria with its two neighbouring solids. It's a magnet in rev-vdW-DF2, with up to 0.3 μB on an atom, and the learned potentials that proposed its structures take no spin. In rev-vdW-DF2's tests of this slab with Cl, CO and an adatom, a finer k-mesh than the energies' moved an energy of adsorption by up to 0.005 eV (0.2%), and more held layers by 0.08 eV (3.8%), where the percentages are of those energies' mean size. The moments lie in the slab's held underside, and the calculated crystal has none. They vary by a few μB a cell with the method and the k-mesh, at little cost in energy. r²SCAN+rVV10 would make the clean slab a stronger magnet, and 10 meV an atom lower than without spin, but that state isn't used.", "method": "Plane-wave PAW DFT in our DFT code. rev-vdW-DF2 made the structures and vibrations, from starts that learned potentials proposed, and r²SCAN+rVV10, optB88-vdW and RPBE are single points on those structures. optB88-vdW is close kin to rev-vdW-DF2, so their agreement shows little, and RPBE has no dispersion, so it binds large fragments too weakly. A star marks what is adsorbed. Each fragment is alone in its cell on a clean face, where a film that grows is crowded and rough. Energies are electronic, with no zero-point energy unless they say so. The slab is Ti54Si36, with its lowest 48 atoms held, in a cell of 1.44 nm² by 22.5 Å, with a dipole correction. Its k-mesh is 2×2 shifted for structures and 3×3 shifted for energies, which are extrapolated from a Gaussian smearing of 0.2 eV. Each energy had a search for lower electronic states. rev-vdW-DF2's also tested for a magnet, and the other methods have spin only where it found one. Wavenumbers are with the slab held still, so by the reduced mass the stretch of a bond to one of its atoms is too low, by up to about half where that atom is much the lighter. Reactants and products are each at their lowest found, and apart, from runs that aren't among those timed here. Free molecules and solids were relaxed in rev-vdW-DF2 too, in cells and meshes of their own, and each method has one cutoff for them and the slab. Atoms count as bonded within 1.22 times the sum of their covalent radii plus 0.1 Å, and hollows of different stacking aren't told apart.", "search": "The learned potential PET-MAD began 18 scans and 40 guesses with the bonds half made, and refined the lowest, which it also tried at 24 other places. Another learned potential climbed from 32 copies of the lowest tops. DFT tried 2 of the lowest paths, and a lower one may exist. Moves between sites and conformers are taken to be faster than the step. One calculator jumped between all these structures, which is the likely cause of any warning on its trajectory's energy.", "known_errors": ["Against 15 barriers of small molecules on Ru, Rh, Ir and NiAl, derived from measurements (three are those of functionals that match molecular beams, one of them RPBE), the mean absolute error was 0.41 eV (46% of the mean size) in rev-vdW-DF2, 0.50 (55%) in r²SCAN+rVV10, 0.35 (39%) in optB88-vdW and 0.16 (18%) in RPBE. On average rev-vdW-DF2 put the 7 from the gas 0.56 eV (77%) too low, the 5 splittings on the surface 0.29 eV (31%) too low and the 3 recombinations 0.28 eV (22%) too high. In rev-vdW-DF2, 29 differences between them of over 0.2 eV (0.87 on average) were 58% off, and 86% had the right sign. So rev-vdW-DF2 missed our pass mark (0.2 eV and 25%, with differences under 50% off and 85% right in sign). RPBE met it. Trends between faces are barely tested. No measured case had a halogen, a precursor or a large ligand, or was on Mo or a silicide.", "A random 162 steps were searched again on PET-MAD alone, about three times as hard and from another seed. In rev-vdW-DF2 its top was over 0.1 eV lower (about 14% of a typical barrier) in 24, and that much higher in 11. Only 10 of the lower ones were converged saddles that lead to the products, and those were at most 0.5 eV lower.", "As a test of the program alone, VASP made r²SCAN+rVV10 single points on the same structures for 1099 steps of smaller fragments without spin. Its barriers differed from our DFT code's by a mean 0.004 eV (0.6% of their mean size), and by at most 0.03."], "outcome": "The top is a saddle that was converged on DFT's forces, with a negative curvature along its mode. DFT relaxations from its two sides gave the structures before and after it. Those could stop at 0.05 eV/Å, so either may be a shelf and no true minimum.", "top_above_the_reactants_eV": {"rev-vdW-DF2": 0.67, "r²SCAN+rVV10": 0.74, "optB88-vdW": 0.73, "RPBE": 0.93, "range": "0.26 eV, 34% of their mean size (0.07 eV without RPBE)"}, "top_above_the_free_molecule_eV": {"rev-vdW-DF2": -0.59, "r²SCAN+rVV10": -0.63, "optB88-vdW": -0.53, "RPBE": 0.1, "range": "0.73 eV, 158% of their mean size (0.10 eV without RPBE)", "signs": "differ, but only by RPBE's"}, "reaction_energy_eV": {"rev-vdW-DF2": -1.66, "r²SCAN+rVV10": -1.74, "optB88-vdW": -1.64, "RPBE": -1.3, "range": "0.44 eV, 28% of their mean size (0.10 eV without RPBE)", "signs": "agree"}, "rates": {"about": "By transition-state theory, at kT/h over the highest in free energy of the top and the two sides, with no tunnelling, diffusion or count of equivalent paths. Where two fragments meet, a constant is per site, and is to be multiplied by both coverages. The adsorbate's atoms vibrate harmonically on a rigid slab, with imaginary modes and those under 50 cm⁻¹ raised to that, which understates the entropy of what is loosely bound.", "°C": [200, 300, 400], "forward": {"rev-vdW-DF2_zero_point_change_to_the_top_eV": -0.2, "rev-vdW-DF2_prefactor_over_the_top_at_300_°C_per_s": "2.0e+12", "log10_rate_constant_per_s": {"rev-vdW-DF2": [7.2, 8.1, 8.8], "r²SCAN+rVV10": [6.6, 7.6, 8.3], "optB88-vdW": [6.6, 7.6, 8.4], "RPBE": [4.5, 5.9, 6.9], "range": [2.7, 2.2, 1.9], "range_without_RPBE": [0.6, 0.5, 0.5]}}, "backward": {"rev-vdW-DF2_zero_point_change_to_the_top_eV": -0.03, "rev-vdW-DF2_prefactor_over_the_top_at_300_°C_per_s": "1.3e+13", "log10_rate_constant_per_s": {"rev-vdW-DF2": [-11.6, -7.2, -4.2], "r²SCAN+rVV10": [-13.1, -8.4, -5.2], "optB88-vdW": [-12.0, -7.5, -4.4], "RPBE": [-10.5, -6.3, -3.4], "range": [2.6, 2.1, 1.8], "range_without_RPBE": [1.5, 1.2, 1.0]}}, "from_the_gas": {"about": "Of an ideal gas that is trapped at every collision, and then either leaves or takes this step, on 15 sites a nm².", "collisions_per_site_and_s_at_10_Pa": [20000.0, 18000.0, 16000.0], "log10_chance_per_collision": {"rev-vdW-DF2": [0.0, 0.0, 0.0], "r²SCAN+rVV10": [0.0, 0.0, 0.0], "optB88-vdW": [0.0, 0.0, 0.0], "RPBE": [-3.3, -3.2, -3.1], "range": [3.3, 3.2, 3.1], "range_without_RPBE": [0.0, 0.0, 0.0]}}}, "in_rev-vdW-DF2": {"apart": {"NH3*": "N to 1 Ti", "H*": "H to 3 Ti", "NH2*": "N to 3 Ti"}, "along_the_path": {"before": {"eV_against_the_top_on_the_structures_mesh": -0.69, "parting_N1–H4_Å": 1.02, "bonded": "N to 1 Ti"}, "top": {"eV_against_the_top_on_the_structures_mesh": 0.0, "parting_N1–H4_Å": 1.3, "bonded": "N to 3 Ti; H to 2 Ti"}, "after": {"eV_against_the_top_on_the_structures_mesh": -0.97, "parting_N1–H4_Å": 2.28, "bonded": "N to 3 Ti; H to 1 Si and 2 Ti"}}, "at_the_top": {"bonds_to_the_slab_Å": {"N1–Ti(s)": [2.24, 2.57, 2.57], "H4–Ti(s)": [2.12, 2.12]}, "own_bonds_Å": {"N1–H2": 1.03, "N1–H3": 1.03, "N1–H4": 1.3}, "bader_charge_e": -0.41, "bader_charges_e": {"N1": -1.21, "H2": 0.37, "H3": 0.37, "H4": 0.06}, "work_function_eV": {"clean": 4.54, "with_it": 4.16}, "d_band_centre_of_the_bonded_atoms_when_clean_eV": 0.95, "moment_of_the_cell_μB": {"clean": 2.07, "with_it": 1.37}, "largest_move_of_a_slab_atom_Å": 0.13, "wavenumbers_cm-1": "1051i 157 247 362 405 505 739 1164 1376 1480 3256 3319", "structure_Å": "N1 0.00 0.00 1.43; H2 -0.37 0.73 2.05; H3 0.45 -0.69 2.06; H4 -1.09 -0.63 1.12; Ti(s) -0.14 -1.95 -0.23; Ti(s) -1.76 0.85 -0.23; Ti(s) 1.39 0.80 -0.13"}}, "notes": ["No barrier was sought between the gas and its adsorbed state."], "doubts": ["Some of these results are doubtful; see the notes after them."], "notes_on_the_results": {"doubts": ["NH3* has no spin in r²SCAN+rVV10, which would make the slab a stronger magnet. Its energy includes rev-vdW-DF2's change with spin less the clean slab's, of -0.01 eV.", "NH3* had the program's warning on its electronic state: unconfirmed state.", "H* has no spin in r²SCAN+rVV10, which would make the slab a stronger magnet. Its energy includes rev-vdW-DF2's change with spin less the clean slab's, of -0.03 eV.", "H* had the program's warning on its electronic state: changed order, unconfirmed state.", "NH2* has no spin in r²SCAN+rVV10, which would make the slab a stronger magnet. Its energy includes rev-vdW-DF2's change with spin less the clean slab's, of -0.04 eV.", "NH2* had the program's warning on its electronic state: unconfirmed state.", "The top has no spin in r²SCAN+rVV10, which would make the slab a stronger magnet. Its energy includes rev-vdW-DF2's change with spin less the clean slab's, of -0.03 eV.", "The top had the program's warning on its electronic state: unconfirmed state."]}, "run_times": ["a search for a fragment's poses with the learned potential PET-MAD (94 atoms): 164 s on 16 vCPUs (Intel Xeon).", "a search for a step's saddles with the learned potential PET-MAD (94 atoms): 1,236 s on 16 vCPUs (Intel Xeon).", "rev-vdW-DF2 search for a saddle and its ends in our DFT code, with the learned potential PET-MAD choosing the steps (94 atoms): 2,481 s on 16 vCPUs (Intel Xeon).", "rev-vdW-DF2 relaxation of a slab in our DFT code (90 atoms): 360 s on 16 vCPUs (AMD EPYC).", "rev-vdW-DF2 single point on a slab in our DFT code, with a search for lower electronic states, 5 runs (90 to 94 atoms): 54 to 2,087 s each on 16 vCPUs (AMD EPYC, Intel Xeon).", "r²SCAN+rVV10 single point on a slab in our DFT code, with a search for lower electronic states, 2 runs (90 to 94 atoms): 187 to 315 s each on 16 vCPUs (AMD EPYC).", "optB88-vdW single point on a slab in our DFT code, with a search for lower electronic states, 2 runs (90 to 94 atoms): 1,425 to 1,603 s each on 16 vCPUs (Intel Xeon).", "RPBE single point on a slab in our DFT code, with a search for lower electronic states, 2 runs (90 to 94 atoms): 799 to 1,223 s each on 16 vCPUs (AMD EPYC).", "searches for saddles and their ends with a learned potential, and not DFT (94 atoms): 27 s on one shared H100.", "rev-vdW-DF2 force constants of an adsorbate by finite differences in our DFT code (94 atoms): 1,004 s on 16 vCPUs (AMD EPYC)."]}